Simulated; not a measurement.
{"formula": "KZn2(BO3)Br2", "space_group": "R32", "property": "Pockels effect", "method": {"name": "r²SCAN perturbation theory for χ⁽²⁾, the Raman tensors, the Born charges and the vibrations at Γ, in a clamped cell at 0 K and at low optical frequency", "program": "The DFT code, with our own scripts for combining those by Veithen, Gonze and Ghosez's formula", "known_error": "In our tests on ten bulk crystals with gaps over 1.5 eV in r²SCAN, a main entry was typically 16% from the measured one and 0.6 to 1.3 times it, but three or four times off against films of AlN and GaN, and other entries were rougher."}, "notes": ["r is in Voigt's notation, with x along a and z along c. Symmetry gives the entries that aren't listed, and all change sign in the inverted crystal.", "Each largest value is over all polarisations of the light and directions of the field. The field's sense, which isn't given, is the one that makes r positive, and its parts' signs follow that.", "A field E changes the refractive index n by −n³rE/2.", "A direction in square brackets is a lattice vector's.", "r²SCAN can make the gap of an oxide of Zn far too narrow and the electrons' response too large, as in our tests it made ZnO's d₃₃ three times what Zu et al. (arXiv:2304.14532) measured.", "The remaining notes are on the crystal's structure and ground state.", "The gap in r²SCAN is typically 20 to 30% too narrow, by our tests."], "structure": {"cell": {"a": 4.967, "c": 28.367}, "sites": [["K", "3a", 0, 0, 0], ["Zn", "6c", 0, 0, 0.1917], ["B", "3b", 0, 0, 0.5], ["O", "9e", 0.7234, 0, 0.5], ["Br", "6c", 0, 0, 0.2763]], "relaxed_in": "r²SCAN", "starting_structure": "a calculated one from the Open Quantum Materials Database"}, "values": {"largest_r_pm_per_V": 0.49, "largest_n3r_pm_per_V": 1.95, "largest_n3r_over_the_permittivity_along_the_field_pm_per_V": 0.44, "of_the_largest_r": {"light_polarised": "at θ = 83° from z and φ = −30° from x", "field": "along [110]", "electrons_part_pm_per_V": 0.4, "ions_part_pm_per_V": 0.09, "clamped_permittivity_along_the_field": 4.48, "vibrations_that_give_most": [{"frequency_cm-1": 62, "part_pm_per_V": 0.05, "kinetic_energy": "98% on Br"}, {"frequency_cm-1": 34, "part_pm_per_V": 0.03, "kinetic_energy": "38% on Br, 32% on Zn, 16% on O and 11% on K"}, {"frequency_cm-1": 693, "part_pm_per_V": -0.02, "kinetic_energy": "91% on O"}]}, "r_pm_per_V": {"r11": 0.48, "r41": -0.06}, "electrons_parts_pm_per_V": {"r11": 0.41, "r41": 0.0}, "ions_parts_pm_per_V": {"r11": 0.08, "r41": -0.06}, "refractive_indices_for_light_polarised": {"across c": 1.587, "along c": 1.624}}, "ground_state": {"method": "r²SCAN", "program": "dft", "energy_above_hull_meV_per_atom": 0, "magnetic_order": "none"}, "notes_on_the_results": {"notes": ["The electrons' response keeps r²SCAN's own gap, which is about 4.4 eV on its k-mesh, though a mesh can miss the band edges. The cell is clamped, as above its acoustic resonances, so the part that a piezoelectric strain adds is left out.", "The product n³r is largest for about the same light and field as r.", "The ratio of n³r to the clamped permittivity along the field is largest for about the same light and field as r."]}, "run_times": {"this_property": ["r²SCAN DFPT Raman tensors and χ⁽²⁾ with their ground state (9 atoms, 4×4×4 k-mesh, further k-points of its own for the field's response): 65 s on 16 vCPUs (Intel Xeon).", "r²SCAN DFPT Γ-point phonons, permittivity and Born charges with their ground state (9 atoms, 49 k-points, further k-points of its own for the field's response): 19 s on 16 vCPUs (AMD EPYC).", "Together these used 22 vCPU-minutes."]}}